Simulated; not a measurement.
{"formula": "Y2NiSb", "space_group": "Amm2", "property": "relaxed structure and formation energy", "method": {"name": "r²SCAN", "program": "dft", "known_error": "On compounds other than oxides and halides in our tests, it missed measured formation enthalpies by 0.06 eV per atom and volumes by 1.6% on average. Its competing phases and elements may have used any of our builds. Put on one zero, their energies agreed within 0.13 meV per atom in nine of ten, but about one magnetic run in fifty ended in another state."}, "notes": ["A learned potential took the relaxation's first steps, and DFT finished it. No distortion of lower symmetry was looked for, except any that an order of spins or orbitals brings, so the crystal may be unstable against one.", "The values with spin–orbit coupling rest on a further run, with no atom moved. All the others leave it out.", "The hull is built from a list of measured and predicted phases of these elements, in the same method. Most of those were relaxed by a learned potential and then loosely by DFT, which in a few left the potential's cell as it was.", "In our tests the cohesive energies of 22 transition metals missed by 0.4 eV per atom on average, and a compound carries its elements' errors in proportion.", "The states at the Fermi level are averaged over about 0.1 eV.", "A label such as Y1 counts that element's sites, in the structure's order.", "The formation energy is relative to hcp Y (ferromagnetic in r²SCAN, unlike the real metal; the moments lower that metal by about 40 meV per Y atom), ferromagnetic fcc Ni and rhombohedral Sb."], "structure": {"cell": {"a": 4.166, "b": 4.154, "c": 11.06}, "sites": [["Y", "2a", 0, 0, 0], ["Y", "2b", 0.5, 0, 0.2915], ["Ni", "2a", 0, 0, 0.7407], ["Sb", "2b", 0.5, 0, 0.582]], "relaxed_in": "r²SCAN", "before_relaxation": {"source": "a calculated one from the Alexandria database", "space_group": "Amm2", "cell": {"a": 4.195, "b": 4.141, "c": 11.106}, "sites": [["Y", "2a", 0, 0, 0], ["Y", "2b", 0.5, 0, 0.2922], ["Ni", "2a", 0, 0, 0.7397], ["Sb", "2b", 0.5, 0, 0.5815]]}}, "values": {"formation_energy_eV_per_atom": -0.798, "energy_above_hull_meV_per_atom": 89, "cohesive_energy_eV_per_atom": 4.66, "band_gap_eV": 0.0, "states_at_fermi_level_per_eV_per_atom": 0.54, "unenhanced_sommerfeld_coefficient_mJ_per_K2_per_mol_of_atoms": 1.28, "density_g_per_cm3": 6.22, "volume_Å3_per_atom": 23.92, "magnetic_order": "none", "formation_energy_with_spin_orbit_eV_per_atom": -0.798, "band_gap_with_spin_orbit_eV": 0.0, "states_at_fermi_level_with_spin_orbit_per_eV_per_atom": 0.54, "dimensions_of_bonding": 3, "is_polar": true, "nearest_neighbours_Å": {"Ni–Sb": 2.72, "Y–Ni": 2.87}, "neighbours": {"Y1": "3 Ni (1 at 2.87 and 2 at 3.38 Å), 4 Sb at 3.08 Å and 6 Y (4 at 3.74 and 2 at 3.84 Å)", "Y2": "4 Ni at 2.99 Å, 3 Sb (2 at 3.11 and 1 at 3.21 Å) and 6 Y (4 at 3.74 and 2 at 3.84 Å)", "Ni": "2 Sb at 2.72 Å and 7 Y (1 at 2.87, 4 at 2.99 and 2 at 3.38 Å)", "Sb": "2 Ni at 2.72 Å (100° apart) and 7 Y (4 at 3.08, 2 at 3.11 and 1 at 3.21 Å)"}, "lowest_mixture_of_other_formulas": [{"formula": "YNi", "space_group": "Pnma", "share_of_atoms": 0.5, "formation_energy_eV_per_atom": -0.374, "structure_is_from": "the Materials Project"}, {"formula": "YSb", "space_group": "Fm-3m", "share_of_atoms": 0.5, "formation_energy_eV_per_atom": -1.399, "structure_is_from": "the Materials Project"}], "energy_above_that_mixture_meV_per_atom": 89}, "notes_on_the_results": {"notes": ["Another structure of this formula, one built by analogy with a form of La₂NiSb, in space group Pnma, lies 83 meV per atom below the crystal. That structure has a formation energy of −0.881 eV per atom and 24.2 Å³ per atom, and is listed with 16 atoms in its primitive cell. On its own mesh of k-points, that structure's gap is zero in r²SCAN (a full calculation may find another magnetic order, and a gap that differs by about 1 eV).", "No lower state came from starting with parallel or opposed spins. The first, coarse run had moments, which died in the relaxation."]}, "run_times": {"relaxation_and_ground_state": ["The learned potential PET-OMat, first guess at the structure, which DFT may not use (4 atoms): 7 s on 4 vCPUs (AMD EPYC).", "r²SCAN single point, 9 runs: from 11 s (4 atoms, 420 k-points, light settings) to 62 s (8 atoms, 210 k-points, spin-polarised, light settings) on 4 vCPUs (Intel Xeon), summing to 4.3 min.", "r²SCAN single point, 2 runs (8 atoms, 270 k-points, spin-polarised, light settings): 19 to 21 s each on 16 vCPUs (Intel Xeon).", "r²SCAN relaxation, 2 runs (4 atoms): 29 s (2,160 k-points, 4 steps) and 36 s (400 k-points, spin-polarised, 5 steps) on 16 vCPUs (Intel Xeon).", "r²SCAN single point with band energies (4 atoms, 480 k-points, bands at 369 k-points): 33 s on 4 vCPUs (Intel Xeon).", "r²SCAN single point with density of states (4 atoms, 1,890 k-points): 17 s on 16 vCPUs (Intel Xeon).", "r²SCAN+SOC single point with density of states (4 atoms, 1,890 k-points): 77 s on 16 vCPUs (Intel Xeon).", "Together these used 73 vCPU-minutes."]}}